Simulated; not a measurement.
{"formula": "(NH4)2CuCl4·2H2O", "space_group": "P4_2/mnm", "property": "lattice thermal conductivity", "of": {"temperature_K": 300}, "method": {"name": "harmonic phonons by finite displacements in r²SCAN+rVV10", "program": "Our DFT code for the forces and phonopy 4.13 for the interpolation, with our own scripts for the force constants and sums", "known_error": "In our tests of r²SCAN, 11 of 136 crystals with a measured structure had an imaginary mode, and in 7 crystals whose lowest mode was at 20i to 73i cm⁻¹, VASP's lay within 9 cm⁻¹ of it."}, "notes": ["The low modes, which move whole molecules or free atoms against one another, weren't tested against measurement.", "The remaining notes are on the crystal's structure and ground state.", "r²SCAN binds monovalent Cu in oxides too weakly against divalent Cu and the metal, by about 0.1 eV for each Cu atom in our test against measurement. So it makes Cu₂O unstable against CuO and Cu, though the real one is stable. r²SCAN binds monovalent Cu in halides too weakly against divalent Cu and the metal, by 0.3 to 0.5 eV for each Cu atom in our tests against measurement. So it makes the real CuCl, CuBr and CuI unstable, and halides with less Cu too stable.", "Without a U, the gap in r²SCAN+rVV10 of a compound with moments on an open d shell can be several times too narrow.", "r²SCAN+rVV10 can choose the wrong magnetic order, or give one to a crystal that really has none."], "caution": "Some of these results are doubtful; see the notes after them.", "values": {"conductivity_W_per_m_K": null}, "structure": {"cell": {"a": 7.432, "c": 7.836}, "sites": [["N", "4d", 0, 0.5, 0.25], ["H", "8j", 0.0762, 0.0762, 0.3204], ["H", "16k", 0.075, 0.4154, 0.1746], ["Cu", "2a", 0, 0, 0], ["O", "4e", 0, 0, 0.2469], ["Cl", "4f", 0.218, 0.218, 0], ["Cl", "4g", 0.2775, 0.7225, 0]], "relaxed_in": "r²SCAN+rVV10", "starting_structure": "a calculated one from the Materials Project"}, "ground_state": {"method": "r²SCAN+rVV10", "program": "our DFT code", "energy_above_hull_meV_per_atom": 6, "magnetic_order": "ferromagnetic"}, "notes_on_the_results": {"notes": ["No conductivity was calculated, since the Boltzmann equation needs every phonon to be real.", "There are imaginary modes at 4 of the 6 wavevectors that were calculated. The lowest calculated mode is 37i cm⁻¹ at Γ. It has 50% of its kinetic energy on O and 31% on Cl, and moves the atoms mostly perpendicular to c. O moves furthest. So the crystal would distort at 0 K, unless zero-point motion prevents it. Heat can make such a structure stable, which harmonic phonons can't show.", "The remaining notes are on the crystal's structure and ground state.", "The crystal lies 6 meV per atom above another structure of this formula, one from the Materials Project in space group Pm."]}, "run_times": {"this_property": ["Our DFT code, r²SCAN+rVV10 single point, 84 runs (spin-polarised): from 21 s (42 atoms, 64 k-points) to 2.8 min (84 atoms, 32 k-points) on 16 vCPUs, summing to 2.0 h.", "Our DFT code, PBEsol+U single point, 2 runs (42 atoms, 3×3×3 k-mesh, spin-polarised): 16 s each on 4 vCPUs (Intel Xeon).", "Our DFT code, PBEsol+U search for the lowest filling of the orbitals (42 atoms, 8 k-points, spin-polarised, light settings): 46 s on 4 vCPUs (Intel Xeon).", "Our DFT code, PBEsol+U relaxation, 2 runs (42 atoms, spin-polarised): 17 s (5×5×5 k-mesh, 2 steps) and 18 s (3×3×3 k-mesh, 9 steps) on 16 vCPUs (Intel Xeon).", "Our DFT code, PBEsol+U single point with band energies, 2 runs (42 atoms, 5×5×5 k-mesh, spin-polarised): 18 s (bands at 25 k-points) and 26 s (bands at 9 k-points) on 16 vCPUs (Intel Xeon).", "Our DFT code, PBEsol+U DFPT permittivity and Born charges with their ground state (42 atoms, 36 k-points, further k-points of its own for the field's response, spin-polarised): 68 s on 16 vCPUs (Intel Xeon).", "phonopy, phonon spectrum and thermal properties from given force constants (42 atoms): 9 s on 4 vCPUs (AMD EPYC).", "phonopy, phonon density of states from given force constants (42 atoms): 4 s on 4 vCPUs (AMD EPYC).", "Together these used 32 vCPU-hours."]}}